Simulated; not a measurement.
{"fragment": "cyclo[CH(Si)CHCHCHCH]", "formula": "SiC5H5", "face": "Mo₃Si(110)", "about": "Part of a network of reactions for the thermal atomic layer deposition of Mo3Si on itself. The slab was cut from the crystal at rev-vdW-DF2's lattice (a = 4.891 Å), and is 6.7 Å thick, with its lowest 44% of atoms held and Si outermost. In rev-vdW-DF2 it had the lowest surface energy of 15 endings of 5 low-index faces that aren't polar, each in its smallest cell, at chemical potentials midway between those of the film's equilibria with its two neighbouring solids. In rev-vdW-DF2's tests of this slab with Cl, CO and an adatom, a finer k-mesh than the energies' moved an energy of adsorption by up to 0.008 eV (0.5%), a wider cell (where the site was the same) by 0.005 eV (0.3%), and more held layers by 0.05 eV (3.1%), where the percentages are of those energies' mean size.", "method": "Plane-wave PAW DFT. rev-vdW-DF2 made the structures and vibrations, from starts that learned potentials proposed, and r²SCAN+rVV10, optB88-vdW and RPBE are single points on those structures. optB88-vdW is close kin to rev-vdW-DF2, so their agreement shows little, and RPBE has no dispersion, so it binds large fragments too weakly. A star marks what is adsorbed. Each fragment is alone in its cell on a clean face, where a film that grows is crowded and rough. Energies are electronic, with no zero-point energy unless they say so. The slab is Mo48Si24, with its lowest 32 atoms held, in a cell of 1.35 nm² by 25 Å, with a dipole correction. Its k-mesh is 2×2 shifted for structures and 3×3 shifted for energies, which are extrapolated from a Gaussian smearing of 0.2 eV. Each energy had a search for lower electronic states. rev-vdW-DF2's also tested for a magnet, and the other methods have spin only where it found one. Free molecules and solids were relaxed in rev-vdW-DF2 too, in cells and meshes of their own, and each method has one cutoff for them and the slab. Atoms count as bonded within 1.22 times the sum of their covalent radii plus 0.1 Å, and hollows of different stacking aren't told apart. Wavenumbers are with the slab held still, so by the reduced mass the stretch of a bond to one of its atoms is too low, by up to about half where that atom is much the lighter.", "search": "The learned potential PET-MAD relaxed 112 starts, which were made by docking it at random sites. It then tried 96 changes to the lowest. Another learned potential relaxed 144 more starts. DFT relaxed 5 of the proposed structures.", "known_errors": ["Against 9 binding energies of H, O and small molecules on Ru, Rh and Ir, derived from measurements, the mean absolute error was 0.33 eV (29% of the mean size) in rev-vdW-DF2, 0.49 (43%) in r²SCAN+rVV10, 0.33 (29%) in optB88-vdW and 0.29 (25%) in RPBE. In rev-vdW-DF2, all of them were too strong. RPBE's error is mostly that of NH₃ and two alkanes, which it binds too weakly or not at all. In rev-vdW-DF2, 7 differences between them of over 0.2 eV (0.61 on average) were 25% off, and 100% had the right sign. So rev-vdW-DF2 missed our pass mark (0.2 eV and 25%, with differences under 50% off and 85% right in sign). Trends between faces are barely tested. No measured case had a halogen, a precursor or a large ligand, or was on Mo or a compound.", "A random 75 early fragments were searched again, about three times as hard and from another seed. In rev-vdW-DF2 that found a state over 0.1 eV lower (3% of a mean formation energy) in 6 of them, by at most 0.8 eV. The larger ones among them had had about 50 to 65 starts on PET-MAD, where later ones have 112."], "first_starts_that_became_something_else_on_PET-MAD": {"[CH]1[CH]2[CH]3[CH]4[CH]1[Si]234*": 9, "[CH]1[CH][CH]2[Si][CH]2[CH]1*": 8, "[CH]12[CH]3[CH]4[CH]5[CH]1[Si]2345*": 6, "[CH]1[CH][CH]2[CH]3[CH]1[Si]23*": 3, "others": 3}, "formation_energy_eV": {"reaction": "SiH4(g) + 5 CH4(g) → cyclo[CH(Si)CHCHCHCH]* + 9.5 H2(g)", "rev-vdW-DF2": 5.01, "r²SCAN+rVV10": 5.77, "optB88-vdW": 5.08, "RPBE": 6.38, "range": "1.37 eV, 25% of their mean size (0.76 eV without RPBE)", "signs": "agree"}, "in_rev-vdW-DF2": {"bonded": "Si to 2 Mo and 2 Si", "bonds_to_the_slab_Å": {"Si1–Si(s)": [2.46, 2.48], "Si1–Mo(s)": [2.48, 2.53]}, "own_bonds_Å": {"Si1–C2": 1.94, "C2–C4": 1.48, "C4–C6": 1.37, "C6–C8": 1.44, "C2–C10": 1.49, "C8–C10": 1.37}, "bader_charge_e": -0.07, "bader_charges_e": {"Si1": 0.47, "C2": -0.59, "C4": -0.06, "C6": -0.03, "C8": -0.03, "C10": -0.08}, "work_function_eV": {"clean": 4.7, "with_it": 4.37}, "d_band_centre_of_the_bonded_atoms_when_clean_eV": -0.28, "largest_move_of_a_slab_atom_Å": 0.1, "wavenumbers_cm-1": "35 38 71 96 142 213 228 242 463 557 688 714 743 805 808 884 895 909 947 968 1029 1073 1099 1207 1273 1376 1412 1518 3025 3110 3121 3136 3142", "poses_and_their_eV_above_it_on_the_structures_mesh": [["Si to 2 Mo and 2 Si", 0.0], ["Si to 3 Mo and 2 Si", 0.14]], "structure_Å": "Si1 0.00 0.00 1.33; C2 -0.23 -0.40 3.22; H3 0.19 0.42 3.82; C4 0.36 -1.76 3.33; H5 1.43 -1.96 3.35; C6 -0.66 -2.68 3.33; H7 -0.53 -3.76 3.34; C8 -1.92 -1.99 3.28; H9 -2.90 -2.47 3.25; C10 -1.70 -0.63 3.24; H11 -2.44 0.16 3.22; Mo(s) 0.40 -1.59 -0.59; Mo(s) -0.41 1.54 -0.56; Si(s) -1.99 -0.68 0.01; Si(s) 2.00 0.62 0.04"}, "run_times": ["a search for a fragment's poses with the learned potential PET-MAD (83 atoms): 730 s on 16 vCPUs (Intel Xeon).", "relaxations with a learned potential, and not DFT (83 atoms): 19 s on one shared H100.", "rev-vdW-DF2 relaxation of a slab, 6 runs (72 to 83 atoms): 31 to 1,021 s each on 16 vCPUs (AMD EPYC, Intel Xeon).", "rev-vdW-DF2 single point on a slab, with a search for lower electronic states, 3 runs (72 to 83 atoms): 15 to 1,543 s each on 16 vCPUs (AMD EPYC, Intel Xeon).", "r²SCAN+rVV10 single point on a slab, with a search for lower electronic states, 2 runs (72 to 83 atoms): 108 to 138 s each on 16 vCPUs (AMD EPYC).", "optB88-vdW single point on a slab, with a search for lower electronic states, 2 runs (72 to 83 atoms): 43 to 127 s each on 16 vCPUs (AMD EPYC, Intel Xeon).", "RPBE single point on a slab, with a search for lower electronic states, 2 runs (72 to 83 atoms): 35 to 68 s each on 16 vCPUs (AMD EPYC).", "rev-vdW-DF2 force constants of an adsorbate by finite differences in the DFT code, 2 runs (83 atoms): 552 to 1,151 s each on 16 vCPUs (AMD EPYC, Intel Xeon)."]}